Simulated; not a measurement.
{"film": "amorphous InGaZnO₄", "defect": "one added H", "series": "Added H atoms in amorphous InGaZnO₄, from site to site", "method": "Plane-wave PAW DFT in our DFT code, at the one k-point (¼, ¼, ¼) and at the film's own fixed lattice. r²SCAN found the structures, with the middle of a smooth cutoff at 330 eV in the searches and then at 540 eV. HSE06, DD-PBE0 and HISS are single points at those structures, at 510 eV. DD-PBE0 has 1/ε∞ = 0.276 of exact exchange, by the film's calculated ε∞, and HISS is a double range-separated hybrid. An even number of electrons was relaxed without spin, and then tested for a lower magnetic state in r²SCAN, but in the hybrids only at saddles with a narrow gap. \"HSE06, relaxed\" is no single point, but has each structure converged again in HSE06. At each charge DFT relaxed starting structures about the site, and for a full shell that stayed there a learned potential proposed more. The lowest form at the site was taken, which needn't be the lowest in the cell. Where hops were searched, it then settled, step by step, into any lower minimum that it reaches with its electrons kept, either over less than 0.2 eV or, if that minimum is no hop away, by a way no higher than its lowest hop. Values are for the settled form unless they say otherwise. H was searched throughout one sphere, of radius 3.5 Å about an O, so its forms lie at different places. At +1 it's a hydroxyl. At −1 it was searched as H⁻ on metal, and separately as a hydroxyl beside two electrons that metals trap within 4.2 Å of the H, and a level takes the lower of those in each method unless it says otherwise. That second search mostly began by drawing two metals together as the O between them made way. It had no learned potential, hops or settling, so how fast its form arises is unknown, and charge 0 wasn't started from it. A formation energy has the Fermi level at the conduction edge, counts O from ½O₂ and H from ½H₂ at rest, and has Kumagai and Oba's correction for a charge's images. A level (q/q′) is the Fermi level at which those charges tie. Levels are counted from the same method's conduction edge in the perfect cell, with its atoms at rest, so a negative one is in the gap and a positive one in the band. That edge is at Γ, from a 2×2×2 mesh. Electrons that spread over more than a quarter of the atoms are the band's, and give no value. Atoms' shares and charges, lengths and harmonic wavenumbers are r²SCAN's. A free energy adds the ideal gas and three modes for each atom that comes or goes, and no other change in the film's vibrations or edges. To see whether the glass itself had relaxed, each full shell's form was undone, with any missing O put back in the best of up to 25 holes. A form one hop away wasn't, and may include such a gain. It's the end of one of the lowest few hops, and others may end lower. In, Ga and Zn count as bonded to O within 2.65, 2.35 and 2.5 Å, and to H within 2.45, 2.2 and 2.25. A bond to O is broken or made if it passes that by 0.15 Å on both sides. Coordinates are in Å from the O, the vacant site, the H or the middle of two H.", "film's_making": "The film is modelled by 8 cubic, periodic and stoichiometric cells of 168 atoms, with no surface and no hydrogen of their own. A learned potential cooled each from a melt, at 10 K/ps from 1,900 to 700 K, at no pressure. r²SCAN relaxed the cells to zero pressure, though a cube keeps a shear stress of about 1 GPa, and aged them: it put a vacancy (neutral, and +2) or a proton at each O, or a hydride beside each metal atom, relaxed, undid that and relaxed again, and kept any form that was over 0.04 eV lower with no O–O or metal–metal bond. A wider search can still find lower ones. A sputtered or ALD film isn't made so, and its structure may differ.", "known_errors": "At 34 sites r²SCAN's search was repeated with twice the effort and another seed. Of their 60 forms, 49 kept their energy within 0.05 eV. Seven came out lower, by up to 0.4 eV (about 30% of r²SCAN's gap), and four higher, by up to 0.75. Forms in five compositions were relaxed again in cells eight times as large, in r²SCAN at the lower cutoff and with no new search. Some bare vacancies then gave their electrons to the band, and fell by 0.4 to 1.5 eV (30% of r²SCAN's gap or more), so the small cell can hold forms that a film wouldn't. They were all three neutral ones whose filled level lay within 0.3 eV of the conduction edge, three of 13 from there to 0.7, and seven of nine at +1 within 0.6, but none of 13 deeper forms. With electrons kept at the defect, 39 levels moved by 0.05 eV (root mean square; 4% of that gap), and 81 formation energies by 0.06, but 20 others, in which more than five atoms move over 0.5 Å, by 0.18 (15%). At the same structures, 16 r²SCAN levels differed in VASP by 0.04 eV, and 40 formation energies by 0.07 (root mean squares; 3 and 5% of the gap). From each method's conduction edge, 29 levels lay on average 0.57 eV higher in r²SCAN than in the RPA with G₀W₀'s edge, and 0.40 higher in HSE06 (19 and 14% of G₀W₀'s gap). DD-PBE0's and HISS's differed from the RPA's by 2 and 5% of it (root mean squares), though their gaps are 17% wider. Those tests were made before the hydroxyl was searched at −1. With about twice the starts its energy stayed within 0.05 eV at 17 of 24 sites, fell at six, by up to 0.3 eV (about 25% of r²SCAN's gap), and rose at one, by 0.4. A site then also starts from the whole cell's other minima, which lowered about one in eight, by a median of 0.3 eV and up to 1.2. Others may be missed by as much. In cells eight times as large, 20 forms with two electrons trapped beside one H were relaxed again too. Five of the nine whose filled level lay over r²SCAN's conduction edge or within 0.3 eV of it gave them to the band, but none of 11 deeper ones. With their electrons kept, their levels moved by 0.05 eV (root mean square; 3% of r²SCAN's gap). With the hydroxyl, 13 r²SCAN levels differed in VASP by 0.02 eV (2% of the gap), and 11 lay on average 0.57 eV over the RPA's, HSE06's 0.36 over, DD-PBE0's 0.04 under and HISS's 0.06 over (19, 12, 1 and 2% of G₀W₀'s gap). The correction for images puts its whole charge at the H, which by a model of two point charges lowers its level by about 0.02 eV.", "lab_check": "We found no measured thermodynamic level or formation energy of this defect in an amorphous film, so those and their trends with composition are unchecked. r²SCAN and HSE06 make H a shallow donor in crystalline ZnO, In₂O₃ and β-Ga₂O₃, as H or muonium is observed to be, while DD-PBE0 and HISS put its (+1/−1) level 0.3 eV under β-Ga₂O₃'s conduction edge. In dense amorphous InGaZnO₄ each method makes the lowest H⁺ stabler than the lowest H⁻ up to the conduction edge, in all eight cells, and in HSE06 no neutral atom was stable at any of 58 sites, as measured carriers and muons imply. A hydroxyl beside two trapped electrons, which was searched after that check, is stabler than the cell's lowest H⁺ at the edge in one of them in DD-PBE0 and HISS, and in none in r²SCAN or HSE06. With no bar set, H⁻'s filled level there (at the 50 or so sites where it stood out from the valence band) was on average 27% shallower in HSE06 than a measured state that grows with H but may be OH's, and 3 to 6% deeper in HISS and DD-PBE0. Five of hydrogen's harmonic wavenumbers in crystalline ZnO and In₂O₃ were 5.3% from measured ones in r²SCAN (root mean square, with the stretches' anharmonicity taken out), which just misses our bar of 5%. HSE06's gap of amorphous InGaZnO₄ is 21% under measured ones, and DD-PBE0's and HISS's are 8 to 9% over.", "cell": {"atoms": "In24 Ga24 Zn24 O96", "side_Å": 12.84, "film's_density_g/cm³": 5.84}, "site": "cell 5, site 74, an O that was chosen at random, apart from its cell's others", "cell's_gap_eV": {"r²SCAN": 1.36, "HSE06": 2.48, "DD-PBE0": 3.43, "HISS": 3.39, "HSE06, relaxed": 2.52}, "calculated_static_permittivity_in_the_correction": 13.1, "charges": [{"charge": "+1", "starting_structures": "59, of which 12 went to another place or bonding", "hydrogen_is": "a hydroxyl", "hydrogen": [{"nearest_O_Å": 0.994, "next_O_Å": 1.64, "between_those_O_Å": 2.63, "nearest_O's_metals": "Zn at 2.00 Å (5 O), Zn at 2.07 Å (4 O), In at 2.16 Å (6 O)", "Bader_charge_e": 0.6}], "from_the_chosen_site_Å": 0.82, "film's_change": {"furthest_move": "Zn by 0.41 Å", "bonds_broken": "1 Zn–O"}, "atoms_within_3.5_Å_xyz": "H 0.00 0.00 0.00; O 0.48 -0.17 -0.86; O -0.89 0.27 1.35; Zn 0.34 1.87 1.31; Zn -0.70 0.79 -2.16; Zn 2.40 0.54 -0.51; In 0.54 -2.32 -0.88; In -2.68 -0.01 0.09; Ga -0.89 -1.47 2.07; O 0.55 -2.32 1.28; O 1.66 2.32 0.00; O -2.00 1.84 -1.01; O -2.25 -0.68 -1.78; O 3.15 -0.46 1.05; O 2.53 -1.87 -1.45; O 1.50 1.26 2.88", "H's_wavenumbers_cm⁻¹": [3092, 1146, 1076], "formation_energy_eV": {"r²SCAN": -0.89, "HSE06": -0.8, "DD-PBE0": -0.43, "HISS": -0.57, "HSE06, relaxed": -0.76}, "of_which_the_images'_correction_in_r²SCAN_eV": 0.1, "to_add_for_a_free_energy_eV": {"for its H, against 0.05 bar of H₂": {"100 °C": 0.45, "250 °C": 0.57}}}, {"charge": "0", "searched_without": "any start from the hydroxyl beside trapped electrons, which with one electron may be a form too, and the lowest", "starting_structures": "2, of which 1 gave electrons to the conduction band", "hydrogen_is": "H on metal", "hydrogen": [{"nearest_O_Å": 2.228, "its_metals": "Zn at 1.69 Å (4 O), Ga at 2.18 Å (4 O)", "Bader_charge_e": -0.15}], "from_the_chosen_site_Å": 3.21, "film's_change": {"furthest_move": "O by 1.07 Å", "move_over_0.5_Å": "1 O", "bonds_broken": "1 Zn–O", "bonds_made": "1 Ga–O"}, "formation_energy_eV": {"r²SCAN": 2.01, "HSE06": 2.31, "DD-PBE0": 2.34, "HISS": 2.52, "HSE06, relaxed": 2.28}}, {"charge": "−1", "searched_as": "H⁻ on metal", "starting_structures": "45, of which 8 went to another place or bonding and 13 gave electrons to the conduction band", "hydrogen_is": "H on metal", "hydrogen": [{"nearest_O_Å": 2.358, "its_metals": "Ga at 1.65 Å (4 O), Zn at 1.70 Å (4 O)", "Bader_charge_e": -0.45}], "from_the_chosen_site_Å": 3.29, "film's_change": {"furthest_move": "O by 1.25 Å", "move_over_0.5_Å": "1 O", "bonds_broken": "1 Zn–O", "bonds_made": "1 Ga–O"}, "atoms_within_3.5_Å_xyz": "H 0.00 0.00 0.00; Ga -1.64 0.13 -0.13; Zn 0.94 -1.40 0.24; O -1.47 0.80 1.66; O -1.52 -0.99 -1.73; O 0.80 1.80 -1.58; O 2.47 -0.39 -0.63; O -0.58 -2.40 1.03; Zn 0.17 1.74 2.17; O -2.32 1.62 -1.01; O 1.90 1.91 1.34; Ga 2.04 0.46 -2.24; Zn -1.78 -1.13 2.38; O -2.96 -1.12 0.54; Ga 1.72 2.71 -0.27; Zn -0.94 1.82 -2.50; O 1.06 -2.77 -1.35; O 1.99 -1.65 2.09; Zn -0.08 -1.96 -2.74", "H's_wavenumbers_cm⁻¹": [1721, 1050, 787], "highest_filled_Kohn–Sham_level_with_over_8%_on_H,_where_near_or_over_the_valence_edge_eV": {"r²SCAN": -0.78, "HSE06": -1.74, "DD-PBE0": -2.66, "HISS": -2.53, "HSE06, relaxed": -1.79}, "formation_energy_eV": {"r²SCAN": 1.33, "HSE06": 1.23, "DD-PBE0": 0.83, "HISS": 0.92, "HSE06, relaxed": 1.19}, "of_which_the_images'_correction_in_r²SCAN_eV": 0.11, "to_add_for_a_free_energy_eV": {"for its H, against 0.05 bar of H₂": {"100 °C": 0.34, "250 °C": 0.46}}}, {"charge": "−1", "searched_as": "a hydroxyl beside two trapped electrons", "starting_structures": "99, of which 62 gave electrons to the conduction band, 13 went to another place or bonding and 3 trapped their charge elsewhere in the film", "hydrogen_is": "a hydroxyl", "hydrogen": [{"nearest_O_Å": 0.967, "next_O_Å": 2.44, "between_those_O_Å": 3.26, "nearest_O's_metals": "Zn at 1.98 Å (5 O), Zn at 2.14 Å (5 O), In at 2.36 Å (6 O)", "Bader_charge_e": 0.57}], "trapped_electrons": {"of_the_highest_filled_level": "Zn with 3 O has 19% (and gains 0.42 e), Ga with 3 O has 19% (and gains 0.68 e)", "closest_of_those_metals": "Zn–Ga at 2.55 Å, against 4.65 in the perfect film"}, "from_the_chosen_site_Å": 3.25, "film's_change": {"furthest_move": "Ga by 1.60 Å", "move_over_0.5_Å": "1 Ga, 1 Zn and 1 O", "bonds_broken": "1 Ga–O", "bonds_made": "1 In–O"}, "atoms_within_3.5_Å_xyz": "H 0.00 0.00 0.00; O 0.20 -0.64 0.70; O -1.66 1.63 -0.72; Zn -1.46 -1.53 1.29; Zn 0.65 -2.43 -0.39; Ga -0.64 2.58 0.50; O -0.33 1.82 2.12; In 0.67 0.16 2.86; O -1.10 -0.59 -2.69; O 1.68 -1.71 -1.76; Ga -1.10 1.26 -2.53; O -1.28 -2.83 -0.46; O 0.64 1.90 -2.49; O 0.97 3.27 -0.14; O -2.85 0.02 1.88", "H's_wavenumbers_cm⁻¹": [3728, 823, 645], "trapped_electrons'_Kohn–Sham_level_eV": {"r²SCAN": -0.06, "HSE06": -0.62, "DD-PBE0": -1.46, "HISS": -1.12, "HSE06, relaxed": -0.72}, "formation_energy_eV": {"r²SCAN": 1.07, "HSE06": 0.85, "DD-PBE0": 0.45, "HISS": 0.5, "HSE06, relaxed": 0.81}, "of_which_the_images'_correction_in_r²SCAN_eV": 0.1, "to_add_for_a_free_energy_eV": {"for its H, against 0.05 bar of H₂": {"100 °C": 0.44}}, "relaxed_at_+1,_in_r²SCAN_at_the_lower_cutoff": {"over_the_form_given_at_+1_eV": 0.07, "film's_furthest_atom_from_its_first_place_Å": 0.4}}], "level_(+1/−1)_from_the_conduction_edge_eV": {"r²SCAN": 0.98, "HSE06": 0.83, "DD-PBE0": 0.44, "HISS": 0.54, "HSE06, relaxed": 0.78}, "that_level_with_each_form_at_−1_eV": {"searched as H⁻ on metal": {"r²SCAN": 1.11, "HSE06": 1.01, "DD-PBE0": 0.63, "HISS": 0.75, "HSE06, relaxed": 0.97}, "searched as a hydroxyl beside two trapped electrons": {"r²SCAN": 0.98, "HSE06": 0.83, "DD-PBE0": 0.44, "HISS": 0.54, "HSE06, relaxed": 0.78}}, "stable_charge_at_the_conduction_edge,_before_any_hop": {"r²SCAN": "+1", "HSE06": "+1", "DD-PBE0": "+1", "HISS": "+1", "HSE06, relaxed": "+1"}, "those_methods_agree_on_it": true, "repeats": [{"method": "Exact exchange with RPA correlation in our DFT code, on r²SCAN's orbitals, with a screening cutoff of 200 eV and at the same k-point and structures. The program warns of so coarse a mesh, but in one InGaZnO₄ cell a 2×2×2 one moved a level and two barriers by under 0.01 eV (about 1% of a barrier). The gap and the edge are G₀W₀'s, on r²SCAN, with a 2×2×2 mesh and a screening cutoff of 100 eV, and the images' correction is r²SCAN's.", "cell's_gap_eV": 2.97, "level_(+1/−1)_with_the_first_form_at_−1,_from_the_conduction_edge_eV": 0.58}], "notes": ["In the second form at −1, in r²SCAN, the highest filled level lies over the conduction edge or within 0.3 eV of it, so in a larger cell the band may take its electrons."], "note_on_the_runs": "A run of rough relaxations has up to four, with the time of all and the steps of the longest.", "run_times": ["rough r²SCAN relaxations of a search, in our DFT code, 47 runs (168 to 169 atoms): 52 to 2,008 s each on 4 vCPUs (AMD EPYC, Intel Xeon).", "relaxations with a learned potential, and not DFT, 2 runs (169 atoms): 6 to 7 s each on one shared H100.", "rough r²SCAN relaxations of a search, in our DFT code, 12 runs (168 to 169 atoms): 40 to 266 s each on 8 vCPUs (AMD EPYC).", "r²SCAN relaxation and single point, in our DFT code, 5 runs (168 to 169 atoms): 157 to 360 s each on 8 vCPUs (AMD EPYC).", "single points in HSE06, DD-PBE0, HISS, with the search for lower states, in our DFT code, 2 runs (169 atoms): 38 to 40 s each on one H100.", "HSE06 relaxation and single point, in our DFT code, 4 runs (168 to 169 atoms): 19 to 52 s each on one H200.", "r²SCAN force constants by finite differences, in our DFT code, 3 runs (169 atoms): 199 to 399 s each on 8 vCPUs (AMD EPYC).", "single points in HSE06, DD-PBE0, HISS, with the search for lower states, in our DFT code, 3 runs (168 to 169 atoms): 46 to 95 s each on one H200.", "the molecule H₂ in each method, in our DFT code (2 atoms): 114 s on 8 vCPUs (AMD EPYC).", "HSE06 relaxation and single point, in our DFT code (169 atoms): 26 s on one H100.", "single point with r²SCAN, then GW, in our DFT code (168 atoms): 38 s on one H200.", "single point with r²SCAN, then the RPA, in our DFT code, 2 runs (169 atoms): 87 to 91 s each on one H200.", "r²SCAN relaxation and single point, in our DFT code (168 atoms): 12 s on one H200.", "single points in r²SCAN, HSE06, DD-PBE0, HISS, with the search for lower states, in our DFT code (168 atoms): 130 s on one H100.", "single points in HSE06, with the search for lower states, in our DFT code (168 atoms): 35 s on one H200."]}